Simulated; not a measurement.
{"formula": "Ag4HgGe2S7", "space_group": "Cc", "property": "doping limits", "method": {"name": "r²SCAN supercells of the charged native defects, at one k-point, corrected for their size, and set against HSE06's band edges", "program": "VASP 6.6.1, with our DFT code for the band edges and the permittivity, and pydefect 0.10.1 for the correction", "known_error": "Where two crystals' limits differed by 0.75 eV or more, the one with the lower value had reached the higher measured carrier density in 26 of 26 p-type pairs, mostly against three oxides, and 36 of 47 n-type ones, and in wide gaps the limits can be too hopeful by 0.7 eV or more."}, "notes": ["A limit is the Fermi level at which the first of these native defects costs nothing, and says nothing of whether a dopant dissolves or is shallow.", "The remaining notes are on the crystal's structure and ground state.", "r²SCAN puts Cu's and Ag's filled d levels too high, so such a compound's gap is typically 0.6 to 1.1 eV too narrow, and can close."], "structure": {"cell": {"a": 17.621, "b": 6.818, "c": 10.585, "beta": 92.79}, "sites": [["Ag", "4a", 0, 0.1067, 0], ["Ag", "4a", 0.0644, 0.2815, 0.3645], ["Ag", "4a", 0.2144, 0.3136, 0.0716], ["Ag", "4a", 0.2775, 0.1711, 0.4555], ["Hg", "4a", 0.4293, 0.1648, 0.186], ["Ge", "4a", 0.1385, 0.179, 0.7119], ["Ge", "4a", 0.3487, 0.3291, 0.7844], ["S", "4a", 0.0495, 0.3299, 0.8215], ["S", "4a", 0.1074, 0.1254, 0.1683], ["S", "4a", 0.1638, 0.3384, 0.5404], ["S", "4a", 0.2439, 0.1703, 0.8556], ["S", "4a", 0.3147, 0.3594, 0.2522], ["S", "4a", 0.3902, 0.1855, 0.6122], ["S", "4a", 0.4342, 0.2882, 0.9418]], "relaxed_in": "r²SCAN", "starting_structure": "a calculated one from the Materials Project"}, "values": {"host_band_gap_eV": 1.62, "p_type_limit_above_valence_band_eV": 0.47, "n_type_limit_below_conduction_band_eV": 0.52, "growth_for_these_limits": "the best for each doping"}, "ground_state": {"method": "r²SCAN", "program": "our DFT code", "energy_above_hull_meV_per_atom": 3, "magnetic_order": "none"}, "notes_on_the_results": {"notes": ["The limits are from vacancies of Ag, Hg, Ge and S; interstitial Ag, Hg, Ge and S; the antisites S on Ag, S on Hg, S on Ge, Ag on S, Hg on S, Hg on Ag, Ge on Ag, Ge on Hg, Ag on Hg, Hg on Ge and Ge on S. Of the sites of Ag and S, only three each were calculated. Net charges are in brackets, with any spin. With its electrons paired, each is taken at its usual charges, or, if it has none, at growing charges of both signs, up to one that is too great for it, and beyond 4 only as far as its ions' full charges lead. Unpaired electrons are tried where one of those states has a level for them. A listed state needn't be the defect's stable one anywhere in the gap, and at a high charge may include carriers that the host traps beside it. The supercell has 84 atoms, and its images lie 10.6 Å apart. There, at one mean-value k-point, away from Γ, VASP relaxed 125 defect structures with PBEsol, and then, with r²SCAN, each defect's best at each charge that it held. A relaxation stops, often at its first step in the second functional, once it is predicted to gain under 4 meV more in the first or 8 meV in the second, and that gain is counted. One that runs out of steps may have up to 50 meV left. The size correction (after Kumagai and Oba) uses a static permittivity of 11.6 to 14.5 by axis.", "Aligned by the mean electrostatic potential, HSE06's valence-band top lies 0.49 eV below r²SCAN's, and its conduction-band bottom 0.21 eV above r²SCAN's, whose gap is 0.92 eV with the supercell's settings. These values leave out spin–orbit coupling, which hardly changes the ground state's gap. The chemical potentials are bounded by the crystal's competing phases, calculated in our DFT code with r²SCAN at 0 K. Any lower form of its own formula is ignored. These energies put the crystal 3 meV per atom above its competing phases of other formulas, which is within the functional's error, so it is taken as level with them, which narrows the chemical potentials' range or fixes them.", "p-type limit: 0.47 eV, counted from the valence-band top into the gap. With the Fermi level there, Hg on Ag (+) costs nothing. This is with chemical potentials, counted from the elements at 0 K, of −0.26 eV for Ag, −0.59 eV for Hg, −1.28 eV for Ge and 0.00 eV for S, in equilibrium with elemental S, solid Ag₂HgGeS₄ from the Materials Project, solid Ag₂GeS₃ from our own calculations and solid Ag₈GeS₆ from the Materials Project. The limit depends on how stable solid Ag₂GeS₃ really is, for which only a predicted structure was used.", "In that growth, with the Fermi level at the valence-band top, the formation energies, in the order in which the donors would pin it, are −0.47 eV for Hg on Ag (+), −0.14 eV for interstitial Ag (+), −0.29 eV for Ge on Ag (3+), −0.18 eV for Ge on Hg (2+), 0.26 eV for interstitial Hg (2+), 0.42 eV for Ge on Ag (2+, spin 1/2), 0.44 eV for the S vacancy (2+), 0.49 eV for Hg on S (2+), 0.78 eV for interstitial Ge (2+), 0.47 eV for S on Ag (+), 0.57 eV for Ge on Hg (+, spin 1/2), 1.48 eV for S on Ge (2+), 0.75 eV for Ge on Ag (+), 0.78 eV for Ag on S (+), 1.08 eV for interstitial Hg (+, spin 1/2), 1.16 eV for S on Ge (+, spin 1/2), 1.17 eV for the S vacancy (+, spin 1/2) and 1.21 eV for Hg on S (+, spin 1/2). Where a defect costs more at a greater charge, by these energies it never takes that charge with the Fermi level in the gap. Hg on Ag (+) has 4 S at 2.49 to 2.76 Å, where Ag had 4 S at 2.48 to 2.70 Å.", "n-type limit: 0.52 eV, counted from the conduction-band bottom into the gap. With the Fermi level there, Ag on Hg (−) costs nothing. This is with chemical potentials, counted from the elements at 0 K, of −0.01 eV for Ag, 0.00 eV for Hg, −0.03 eV for Ge and −0.59 eV for S, in equilibrium with elemental Hg, solid Ag₂HgGeS₄ from the Materials Project, solid Ag₂GeS₃ from our own calculations and solid GeS₂ from the Materials Project.", "In that growth, with the Fermi level at the conduction-band bottom, the formation energies, in the order in which the acceptors would pin it, are −0.52 eV for Ag on Hg (−), −0.15 eV for the Ag vacancy (−), −0.23 eV for the Hg vacancy (2−), 0.23 eV for the S vacancy (2−), 0.39 eV for Hg on Ge (2−), 1.82 eV for the Ge vacancy (4−), 1.37 eV for Ag on S (3−), 0.97 eV for Ge on S (2−), 0.50 eV for the S vacancy (−, spin 1/2), 1.06 eV for Hg on S (2−), 0.55 eV for Ag on S (−), 2.41 eV for Hg on S (4−), 1.87 eV for the Ge vacancy (3−, spin 1/2), 1.33 eV for Ag on S (2−, spin 1/2), 2.20 eV for Hg on S (3−, spin 1/2), 0.81 eV for Ge on S (−, spin 1/2), 1.87 eV for interstitial S (2−), 1.06 eV for Hg on S (−, spin 1/2), 1.18 eV for the Hg vacancy (−, spin 1/2), 1.80 eV for Hg on Ge (−, spin 1/2) and 2.03 eV for interstitial S (−, spin 1/2). Where a defect costs more at a greater charge, by these energies it never takes that charge with the Fermi level in the gap. Ag on Hg (−) has 4 S at 2.48 to 2.69 Å, where Hg had 4 S at 2.50 to 2.72 Å.", "Interstitial Ge (4+), interstitial Ge (3+), S on Ag (3+), S on Ag (2+), S on Hg (4+), S on Hg (2+), S on Hg (3+), S on Hg (+), Ag on S (3+), Ag on S (2+), Hg on S (4+) and Hg on S (3+) are left out, since each doesn't hold that charge here, and takes electrons from the valence band or from distant atoms. Whether a defect holds a charge was tested only in PBEsol or r²SCAN, so a state that is left out might be held with the Fermi level between r²SCAN's band edge and HSE06's. The p-type limit lies beyond r²SCAN's own band edge, so such a state could pin the Fermi level sooner. A hole or an electron in a wide orbital that is made of a band's own states is taken to move with that band's edge from r²SCAN to HSE06. The formation energies above include that change, which is 0.99 eV for S on Ge (2+), 0.49 eV for S on Ge (+, spin 1/2), 0.49 eV for the Hg vacancy (−, spin 1/2), 0.21 eV for Ag on S (2−, spin 1/2), 0.21 eV for Hg on S (3−, spin 1/2) and 0.49 eV for Hg on Ge (−, spin 1/2)."]}, "run_times": {"this_property": ["Our DFT code, HSE06 single point with band energies (28 atoms, 30 k-points, bands at 3 k-points): 9.1 min on 32 vCPUs (AMD EPYC).", "Our DFT code, r²SCAN single point with band energies (28 atoms, 30 k-points, bands at 4 k-points): 18 s on 16 vCPUs (AMD EPYC).", "Our DFT code, r²SCAN DFPT Γ-point phonons, permittivity and Born charges with their ground state (28 atoms, 45 k-points, 144-point k-mesh for the density and further k-points of its own for the field's response): 14 min on 16 vCPUs (AMD EPYC).", "Our DFT code, r²SCAN DFPT Γ-point phonons with their ground state (28 atoms, 162 k-points): 23 min on 16 vCPUs (AMD EPYC).", "pydefect, finite-size charge corrections, 164 runs: 1 to 4 s each on 4 vCPUs (AMD EPYC), summing to 6.7 min.", "Its runs, timed or not, include those on the perfect crystal, and any on an element, but not those behind its hull of competing phases."]}}